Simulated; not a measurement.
{"formula": "Sr8Pd2In", "space_group": "C2/m", "property": "electric field gradients and quadrupole couplings", "method": {"name": "r²SCAN", "program": "our DFT code", "known_error": "In our tests on 74 crystals, 83 quadrupole couplings of various elements lay typically 10% from the measured ones, and within 25% four times in five, though small ones can be far off."}, "notes": ["The gradients are for atoms at rest. Vzz is the tensor's principal value of largest size. A coupling is the size of eQVzz/h, for the isotope's tabulated quadrupole moment Q (Stone, IAEA, INDC(NDS)-0833, 2021). A site's number counts its element's sites in the structure's order.", "Spin–orbit coupling is left out, which can move the gradients at and beside In. In our tests it moved some heavy elements' by next to nothing, and Bi's in Bi₂Se₃ by over half.", "The gradient at Pd is what is left of large parts that cancel. In our repeats of gradients over 0.3 × 10²¹ V/m² that passed our other checks, our DFT code's and VASP's sizes differed by over a quarter at 3 of 36 sites of Pd and 12 of 55 of Pt."], "caution": "Some of these results are doubtful; see the notes after them.", "structure": {"cell": {"a": 9.875, "b": 14.444, "c": 6.141, "beta": 103.46}, "sites": [["Sr", "4g", 0, 0.2434, 0], ["Sr", "4i", 0.3743, 0, 0.2005], ["Sr", "8j", 0.1939, 0.1324, 0.5824], ["Pd", "4h", 0, 0.3133, 0.5], ["In", "2a", 0, 0, 0]], "relaxed_in": "r²SCAN", "starting_structure": "a calculated one from the Alexandria database"}, "values": {"sites": {"Sr1": {"Vzz_1e21_V_per_m2": 4.78, "asymmetry": 0.58, "isotope": "87Sr", "quadrupole_coupling_size_MHz": 35.2, "highest_NQR_line_MHz": 5.71}, "Sr2": {"Vzz_1e21_V_per_m2": 5.72, "asymmetry": 0.76, "isotope": "87Sr", "quadrupole_coupling_size_MHz": 42.2, "highest_NQR_line_MHz": 6.69}, "Sr3": {"Vzz_1e21_V_per_m2": 3.2, "asymmetry": 0.59, "isotope": "87Sr", "quadrupole_coupling_size_MHz": 23.6, "highest_NQR_line_MHz": 3.82}, "Pd": {"Vzz_1e21_V_per_m2": -2.01, "asymmetry": 0.26, "isotope": "105Pd", "quadrupole_coupling_size_MHz": 32.1, "highest_NQR_line_MHz": 9.51}, "In": {"Vzz_1e21_V_per_m2": 0.98, "asymmetry": 0.19, "Vzz_axis": "at 90° to its shortest bond (to Sr)", "isotope": "115In", "quadrupole_coupling_size_MHz": 18.3, "highest_NQR_line_MHz": 3.04}}}, "ground_state": {"method": "r²SCAN", "program": "our DFT code", "energy_above_hull_meV_per_atom": 91, "magnetic_order": "none"}, "notes_on_the_results": {"notes": ["At In, a coarser mesh of k-points changes the gradient by 8%.", "By Löwdin's projections, In's p orbital along the axis of Vzz holds 0.86 electrons, and the two across it 0.87 each on average. These counts move charge from anions to cations, so they compare only between sites with like neighbours, and to about 0.03 electron. In our tests an imbalance of under 0.2 electron followed the gradient poorly.", "At Sr1, Sr2, Sr3 and Pd, a coarser mesh of k-points may change the gradient by up to a quarter, or by 0.04 × 10²¹ V/m² where it is small."]}, "run_times": {"this_property": ["Our DFT code, r²SCAN single point with electric field gradients, 2 runs (11 atoms): 15 s (216 k-points) and 30 s (490 k-points) on 16 vCPUs (AMD EPYC).", "Our DFT code, r²SCAN single point (11 atoms, 216 k-points): 21 s on 16 vCPUs (AMD EPYC).", "Together these used 18 vCPU-minutes."]}}